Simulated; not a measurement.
{"formula": "PbO2", "space_group": "Pbcn", "property": "barrier to an atom's migration", "of": {"atom": "O", "mechanism": "vacancy", "path": "the easiest"}, "method": {"name": "r²SCAN in a supercell, on paths from nudged elastic bands in the learned potential PET-MAD", "program": "The DFT code, with UPET 0.3.1 and ASE 3.30 for the paths", "known_error": ""}, "notes": ["The barrier is the least energy, above the lowest form of one isolated vacancy, at which the hops that were found join into an endless path. The energy to make the vacancy, its binding to other defects, and zero-point motion are left out.", "The supercell has 48 atoms and repeats every 9.5 Å, with the crystal's lattice held. The vacancy is neutral, since the crystal comes out as a metal. If the real one has a gap, its vacancy may be charged, and have another barrier.", "The potential's own figures come from structures that the learned potential PET-MAD relaxed and DFT didn't. The potential was trained on r²SCAN.", "Within one search, any second potential only recalculates the energies, with no atom moved, and its figures aren't given here.", "The search follows a limited number of forms and hops, and can miss a lower path.", "Fixed settings of the search for hops, unless a run says otherwise: BFGS relaxes the defect's forms to 0.015 eV/Å or for 150 steps, whichever comes first. Each hop is first relaxed halfway along, in up to 5 of the roomiest ways past the atoms in between. Only hops that may bear on a barrier, and a few more, get a band, by one of those ways. Another way gets one only if its middle lies below that band's top, so a lower way can be missed. A band starts with 5 to 9 images between its ends, and has springs of 1 eV/Å² and the improved tangent. FIRE moves it to 0.3 eV/Å or for 25 steps, and then, with its top image climbing and looser limits for the others, to 0.04 eV/Å or for 80 steps. A band that passes a resting place is split there. A top image that hasn't settled is then moved on its own, by BFGS. A hop is given up if its ends relax to other places, if over 0.12 eV/Å is left on its top image, or if an atom jumps over 2.2 Å between images. In a larger cell BFGS relaxes each form and saddle to 0.01 eV/Å or for 110 steps, with a saddle kept from moving along its unstable mode, or along its band if none is found. It counts as lost there if its fastest atom's distance to one of its 4 nearest neighbours changes by over 0.3 Å. Any band still running 120 minutes into the search is stopped, and so is any relaxation at 180 minutes.", "Fixed settings of the denser bands in PET-MAD: up to 12 hops that still have no saddle, and may decide the easiest path or the barrier that was asked for, get such bands from two starts, and keep the lower. Those have 7 to 35 images between their ends, whatever number the run has set, and springs of 5 eV/Å². FIRE moves them whole for up to 250 steps, and only then do their top images climb, by BFGS. They are given up 220 minutes into the search, and in this potential the search's other two limits on time are 180 minutes longer than usual.", "Fixed settings of DFT's correction of a hop: it takes up to 10 quasi-Newton steps, which start from the potential's force constants and move no atom over 0.2 Å. They end once the next is predicted to change the energy by under 0.02 eV, or 0.06 after the last that is allowed, and that change is added. A saddle whose first forces reach 0.15 eV/Å (rms) is also tested by a step off it, if any step is left.", "The values leave out spin–orbit coupling."], "caution": "Some of these results are doubtful; see the notes after them.", "structure": {"cell": {"a": 5.044, "b": 5.949, "c": 5.479}, "sites": [["Pb", "4c", 0, 0.179, 0.25], ["O", "8d", 0.2325, 0.0958, 0.5722]], "relaxed_in": "r²SCAN", "starting_structure": "a measured one from the Crystallography Open Database"}, "values": {"barrier_eV": 0.77, "path_crosses_the_crystal": "along b", "hops_calculated_in_DFT": [{"between": "two O sites", "length_Å": 2.98, "direction": "in the ab plane", "saddle_above_the_lowest_form_eV": 0.77}, {"between": "two O sites", "length_Å": 2.97, "direction": "in the bc plane", "saddle_above_the_lowest_form_eV": 0.97}], "neighbours_of_the_moving_atom": {"at_the_limiting_saddle": "2 Pb at 2.05 to 2.18 Å and 4 O at 2.65 to 2.90 Å", "nearest_other_atom_there": "Pb at 3.17 Å", "nearest_Pb_there_had_they_not_moved": "1.89 to 2.20 Å", "nearest_Pb_when_it_is_on_its_lattice_site": "3 at 2.14 to 2.24 Å"}, "by_the_learned_potential_alone": {"barrier_without_size_correction_eV": null, "energies_along_the_limiting_hop_without_size_correction_eV": [0.0, 0.24, 0.72, 0.86, 0.72, 0.26, 0.01], "limiting_hop_bows_by_Å": 0.3}}, "ground_state": {"method": "r²SCAN", "program": "dft", "energy_above_hull_meV_per_atom": 0, "magnetic_order": "none"}, "notes_on_the_results": {"notes": ["The barrier isn't corrected for the strain between the defect and its periodic copies, which is often worth 0.1 eV. The potential's correction, from a cell of 288 atoms (16.2 Å), wasn't applied, since its energies shift there against each other by up to 0.16 eV, which is more than strain would explain, so the cell's size may matter more than usual. With the larger cell's energies, the potential's own barrier would go from 0.86 to 0.69 eV. No elastic band was run there, and its forms and saddles were only relaxed again, so one of them may have turned into another.", "On the potential's vacancy and saddle, r²SCAN found forces of 0.11 eV/Å (rms). Relaxing them in r²SCAN moved atoms by up to 0.06 Å. That took 1 step for the vacancy and 1 step for the saddle.", "Of 9 candidate hops, the potential has a finished band for 7. With no correction for the cell's size, it has the limiting hop's top at 0.86 eV. The lowest hops that this calculation left to the potential are one of 2.73 Å, with its top at 1.16 eV; one of 3.30 Å, at 1.16 eV; one of 3.03 Å, at 1.16 eV. Those with no finished band include one of 3.33 Å in the ac plane, whose roughly relaxed middle lies at 1.89 eV.", "Joining hops into one network in all three directions takes 1.05 eV, by a calculation that rests partly on structures which only the potential relaxed.", "The potential's own barrier has no value, since the top of a hop that may decide the barrier changes from 0.86 to 0.69 eV between supercells of 48 and 288 atoms. Taken as they stand, its energies give 0.86 eV in this supercell.", "The remaining notes are on the crystal's structure and ground state.", "The ground state's bands, in r²SCAN, touch or overlap only slightly, and that functional can close a real gap."]}, "run_times": {"this_property": ["The learned potential PET-MAD, relaxations and nudged elastic bands for a vacancy's hops, then single points of the smaller cell in PET-OMat (47 atoms, at least 7 paths, minima and saddles relaxed again with 287 atoms): 5.3 min on 16 vCPUs (AMD EPYC).", "The learned potential PET-MAD, finite-difference Hessian to precondition DFT's steps, 3 runs (47 atoms): 32 to 36 s each on 4 vCPUs (AMD EPYC), summing to 1.7 min.", "r²SCAN single point, 6 runs (47 atoms, 96 k-points): 60 s to 1.9 min each on 16 vCPUs, summing to 7.5 min.", "Together these used 3.5 vCPU-hours."]}}